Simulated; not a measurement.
{"formula": "Hf3Cu2Al3", "space_group": "Cmcm", "property": "orbital make-up of the electronic states", "method": {"name": "r²SCAN, with Löwdin's projections of the states", "program": "our DFT code", "known_error": "In our tests on 61 crystals, our DFT code and VASP agreed within 0.05 eV on a centre and 1 point on a share nine times in ten, but another choice of orbitals often changes a share by 10 to 60% of itself, and typically moves a centre by 0.1 eV, or by 0.3 for an early metal's d and 0.7 for a metal's p."}, "notes": ["Our DFT code projects the states on free atoms' orbitals, made orthogonal by Löwdin's method, and our own script averages over energy, so counts and shares are approximate.", "A shell's centre is the mean energy of the middle 80% of its filled states, over all its element's atoms, and its marks are the means around their 10% and 90% points. Its count includes its share of the bonds, so a formally empty shell has one too.", "Energies are from the Fermi level, and states are counted down to −12 eV, or −17 for Hf 5d and Al 3p. A shell may have gaps between its marks, so its centre is a mean and needn't be a level. Weight in a distant band can pull a mark far out, and the centre too.", "Densities of states are of both spins, and are converged to about 5%, except beside narrow peaks and in dips. Those at the Fermi level are averaged over about 0.1 eV, so beside a steep edge they take in its tail.", "The rest of the states lies in shells that aren't named, such as most elements' outer s, or in no orbital, as between the atoms. Most metals' empty p shells aren't projected on, so their neighbours' counts and shares take in part of that weight.", "These states are calculated without spin–orbit coupling, which would split Hf 5d."], "structure": {"cell": {"a": 4.057, "b": 9.865, "c": 13.554}, "sites": [["Hf", "4c", 0, 0.1468, 0.25], ["Hf", "8f", 0, 0.426, 0.117], ["Cu", "8f", 0, 0.2874, 0.6052], ["Al", "4c", 0, 0.8588, 0.25], ["Al", "8f", 0, 0.1244, 0.0374]], "relaxed_in": "r²SCAN", "starting_structure": "a calculated one from the Alexandria database"}, "values": {"filled_shells": {"Hf 5d": {"electrons_per_atom": 3.1, "centre_eV": -1.83, "lower_mark_eV": -5.2, "upper_mark_eV": -0.2}, "Cu 3d": {"electrons_per_atom": 9.6, "centre_eV": -3.71, "lower_mark_eV": -4.4, "upper_mark_eV": -2.8}, "Al 3p": {"electrons_per_atom": 2.5, "centre_eV": -2.7, "lower_mark_eV": -6.2, "upper_mark_eV": -0.6}}, "states_at_the_fermi_level_per_eV_per_atom": 0.62, "mean_states_per_eV_per_atom_in_ranges_from_the_fermi_level": {"−1.5 to 0 eV": 0.76, "−0.3 to 0 eV": 0.77, "0 to 0.3 eV": 0.62, "0 to 1.5 eV": 0.43}, "shares_at_the_fermi_level_percent": {"Hf 5d": 71, "Al 3p": 15, "Cu 3d": 6, "the rest": 8}, "states_at_the_fermi_level_per_eV_per_atom_of_its_element": {"Hf 5d": 1.16, "Cu 3d": 0.15, "Al 3p": 0.25}}, "ground_state": {"method": "r²SCAN", "program": "our DFT code", "energy_above_hull_meV_per_atom": 61, "magnetic_order": "none"}, "notes_on_the_results": {"notes": ["Within 1.5 eV of the Fermi level the density of states, per eV and atom and averaged over about 0.1 eV, is highest (0.94) at −0.85 eV. It stays above half of that from −1.68 to +0.38 eV, which reaches beyond those 1.5 eV. Within 1.5 eV of the Fermi level it is lowest (0.25) at the upper end of that range."]}, "run_times": {"this_property": ["Our DFT code, r²SCAN single point with density of states (16 atoms, 300 k-points, 1,620-point k-mesh for the density of states): 52 s on 16 vCPUs (AMD EPYC)."]}}